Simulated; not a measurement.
{"formula": "CdSnP2", "space_group": "I-42d", "property": "the electronic permittivity and Born charges in a chosen functional, on the same structure", "method": {"name": "the electrons' response, starting from the crystal as relaxed in r²SCAN+rVV10", "program": "our DFT code", "settings": {"functional": "hse06"}, "run_in": "HSE06", "by_quantity": ["birefringence: HSE06, on the structure from r²SCAN+rVV10, of the electrons alone, at long wavelengths; in size", "electronic permittivity: HSE06, on the structure from r²SCAN+rVV10", "refractive index: HSE06, on the structure from r²SCAN+rVV10, of the electrons alone, at long wavelengths"], "in_general": "Perturbation theory in the chosen functional, with no U, gives the electrons' response to a uniform field, with local fields and exchange and correlation. The structure and magnetic order stay the ground state's, so a difference between functionals is the electrons' alone. Against about 20 crystals' measurements, the mean permittivity in PBEsol was typically 10% high, in r²SCAN 4% high and in HSE06 2% off, more at narrow gaps. Our DFT code, or in a repeat VASP, gives the permittivity and the Born charges, and our own scripts impose the crystal's symmetry and the charges' sum rule, and take square roots for the indices."}, "caution": "Some of these results are doubtful; see the notes after them.", "values": {"electronic_permittivity_in_HSE06": 9.74, "refractive_index_in_HSE06": 3.12, "birefringence_in_HSE06": 0.037}, "structure": {"cell": {"a": 5.911, "c": 11.551}, "sites": [["Cd", "4a", 0, 0, 0], ["Sn", "4b", 0, 0, 0.5], ["P", "8d", 0.2571, 0.25, 0.125]], "relaxed_in": "r²SCAN+rVV10", "starting_structure": "a calculated one from the Materials Project"}, "notes_on_the_results": {"notes": ["Our DFT code calculated the response to a field by perturbation theory in HSE06, on the structure from r²SCAN+rVV10. The field's k-mesh was a little too coarse. So the response is corrected by two thirds of the change that r²SCAN shows from that mesh to a converged one, since HSE06's electronic permittivity changed by about that share in our tests. Uncorrected, its mean is 9.46.", "Electronic permittivity ε∞, with the ions held: 9.66 in the plane of a and b and 9.89 along c, with a mean of 9.74. Well below the gap and above the vibrations, the mean gives a refractive index of 3.120, and the birefringence is 0.037, with the higher index for a field along c.", "Born charges in e, as means over directions: Cd +2.04, Sn +2.65, P −2.34."], "on_the_method": {"caveats": ["Our DFT code calculated the response to a field by perturbation theory in HSE06, on the structure from r²SCAN+rVV10. The field's k-mesh was a little too coarse. So the response is corrected by two thirds of the change that r²SCAN shows from that mesh to a converged one, since HSE06's electronic permittivity changed by about that share in our tests."]}}, "run_times": {"this_calculation": ["Our DFT code, HSE06 single point (8 atoms, 36 k-points): 20 s on 16 vCPUs (AMD EPYC).", "Our DFT code, HSE06 DFPT permittivity and Born charges with their ground state (8 atoms, 36 k-points): 7.2 min on 16 vCPUs (AMD EPYC).", "Our DFT code, HSE06 DFPT permittivity and Born charges with their ground state (8 atoms, 147 k-points): 28 min on 32 vCPUs (AMD EPYC).", "Our DFT code, r²SCAN DFPT permittivity and Born charges with their ground state (8 atoms, 36 k-points): 70 s on 4 vCPUs (AMD EPYC).", "Our DFT code, r²SCAN DFPT permittivity and Born charges with their ground state, 3 runs (8 atoms): from 2.1 min (147 k-points) to 11 min (432 k-points, 1,512-point non-uniform k-mesh for the field's response in a reduced basis) on 16 vCPUs (Intel Xeon), summing to 16 min.", "Together these used 22 vCPU-hours."]}}